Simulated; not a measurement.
{"material": "amorphous Si₆₂Ca₂₆B₁₂ oxynitride with 41% N", "nominal_atomic_percent": {"B": 5.01, "Ca": 10.86, "N": 23.88, "O": 34.36, "Si": 25.9}, "how_its_cells_were_made": "The learned potential PET-MAD-S 1.6 cooled 6 melts of about 99 atoms (starting temperature 3500 to 4300 K) at 97 to 120 K/ps, with its pressure corrected to DFT's, to 45% of their starting temperature, and then to 300 K in a few ps. VASP, in r²SCAN+rVV10 without spin, then relaxed each glass's atoms and volume at 0 K. Springs kept the hot anions from pairing. So fast a quench leaves more disorder than a real glass has, and the composition may really crystallise or unmix.", "cell": "Number 2 of 6. One cell's values scatter about the glass's.", "atoms_in_the_cell": {"B": 5, "Ca": 11, "N": 25, "O": 35, "Si": 27}, "structure": {"method": "A learned potential's quench, last relaxed in r²SCAN+rVV10 by our DFT code.", "cubic_cell_side_angstrom": 10.946, "positions_angstrom": {"B": [[5.92, 9.45, 1.09], [8.88, 3.35, 8.19], [10.09, 7.18, 2.65], [2.12, 0.32, 3.97], [7.15, 9.93, 4.44]], "Ca": [[9.05, 5.01, 5.41], [3.32, 6.22, 7.79], [6.78, 0.64, 10.5], [1.95, 5.89, 0.37], [9.63, 3.23, 0.56], [4.88, 0.73, 4.91], [10.48, 9.59, 5.62], [1.94, 6.03, 3.85], [6.95, 6.12, 8.09], [6.31, 3.01, 7.38], [9.2, 9.34, 0.97]], "N": [[4.78, 8.95, 1.85], [2.18, 1.8, 1.23], [1.99, 7.87, 1.95], [1.8, 1.86, 4.1], [2.92, 10.16, 0.37], [2.93, 10.59, 4.87], [10.34, 3.54, 8.06], [3.07, 1.27, 9.53], [2.71, 4.36, 5.56], [3.54, 8.41, 6.73], [10.63, 0.66, 8.5], [8.51, 7.42, 9.8], [5.95, 4.63, 1.6], [7.94, 2.69, 5.29], [1.37, 8.36, 4.72], [8.22, 2.16, 8.79], [0.91, 2.91, 9.86], [10.04, 0.77, 4.72], [3.55, 7.53, 10.66], [10.58, 5.32, 10.53], [5.82, 4.78, 9.75], [1.85, 2.2, 7.19], [10.75, 2.65, 2.52], [1.46, 10.55, 2.81], [9.12, 8.63, 7.27]], "O": [[10.31, 6.23, 3.53], [8.12, 5.16, 0.25], [7.08, 4.69, 3.95], [3.23, 3.85, 10.74], [6.35, 9.07, 6.88], [7.28, 0.33, 4.51], [6.05, 2.37, 2.99], [5.89, 9.51, 4.16], [0.38, 10.93, 0.19], [8.44, 0.4, 6.79], [8.13, 4.35, 7.64], [5.29, 7.62, 8.66], [7.07, 10.05, 1.47], [3.87, 7.91, 4.19], [5.29, 2.43, 0.16], [6.2, 6.97, 0.24], [7.61, 6.76, 6.04], [5.28, 3.13, 5.2], [4.55, 1.27, 7.02], [1.58, 5.38, 8.75], [10.47, 9.08, 9.69], [4.25, 3.23, 8.5], [4.53, 5.24, 3.91], [4.42, 10.06, 8.71], [6.2, 7.05, 3.11], [10.44, 8.58, 2.83], [8.35, 10.34, 9.27], [1.8, 9.98, 8.9], [7.66, 2.29, 0.97], [5.76, 9.34, 10.64], [8.14, 9.1, 4.87], [0.15, 3.32, 5.23], [9.5, 7.09, 1.36], [5.1, 5.23, 6.65], [1.99, 4.36, 2.28]], "Si": [[4.7, 3.63, 10.04], [4.36, 4.54, 5.41], [3.41, 1.9, 7.93], [5.92, 5.48, 3.09], [9.26, 6.31, 10.83], [8.53, 1.12, 5.32], [6.28, 2.92, 1.45], [7.77, 8.32, 6.33], [0.34, 4.52, 9.23], [4.86, 8.88, 7.6], [6.7, 3.13, 4.31], [0.48, 2.21, 8.31], [2.35, 2.44, 10.62], [2.91, 8.89, 5.24], [5.14, 7.83, 10.29], [1.16, 8.82, 3.09], [1.74, 0.14, 1.21], [8.9, 0.69, 8.33], [3.24, 8.57, 1.02], [0.39, 10.43, 9.54], [10.85, 2.06, 4.08], [3.16, 10.5, 9.64], [1.75, 3.0, 5.62], [1.49, 2.85, 2.43], [6.51, 5.4, 0.18], [5.16, 8.3, 3.35], [9.06, 8.7, 8.91]]}}, "density": {"method": "The volume that VASP's r²SCAN+rVV10 gave after the learned potential's quench.", "known_error": "It was 4% from the measured density (root mean square) in 45 oxide glasses and dense films.", "g_per_cm3": 2.74}, "thermal_conductivity": {"method": "Calculated by the harmonic theory of Allen and Feldman, in r²SCAN+rVV10 without spin, by our plane-wave PAW DFT code. That relaxed the cell's atoms again at its volume, to 0.003 eV/Å, and found its force constants by perturbation theory, at 500 eV and Γ. They were interpolated to 4×4×4 wavevectors, with the long-ranged forces of the Born charges. A mode's diffusivity sums its couplings to the others by the heat flux, and we gave that sum's delta function a Gaussian's standard deviation of 1.5 meV, which is four spacings of the lower half of the modes. The modes have Bose–Einstein statistics, and the structure is frozen at every temperature. Anharmonicity, the long free paths of sound waves, any electrons' heat and a film's interfaces are left out.", "known_error": "It usually reads low, and it failed its check on films. For about 55 bulk oxide glasses at room temperature, it gave a median 0.8 of the measured value, and 0.65 to 1.1 for eight in ten. About a quarter of those were measured as diffusivities, which we multiplied by our own heat capacities. For 19 oxide and nitride films the median was 0.8 too, but that range was 0.5 to 1.6, and it predicted the changes between one laboratory's films no better than assuming none. In–Zn and In–Ga–Zn oxides read 0.45 to 0.75, and no oxide of Hf or Zr could be checked. Other temperatures are nearly unchecked, and the cold values can be much lower still, as Si₃N₄'s was at 100 K.", "at_300_k_w_per_m_k": 0.906, "along_x_y_and_z_at_300_k_w_per_m_k": [0.892, 0.857, 0.968], "by_temperature_w_per_m_k": {"100 K": 0.434, "150 K": 0.618, "200 K": 0.746, "250 K": 0.838, "300 K": 0.906, "400 K": 0.998, "500 K": 1.05, "600 K": 1.09}}, "dielectric_response": {"method": "Perturbation theory in r²SCAN+rVV10 by our DFT code, on a shifted 2×2×2 mesh, with the ions' part from the harmonic modes at Γ. One soft mode can dominate that part in a cell.", "known_error": "These weren't themselves checked against measurements. In 356 oxide cells both constants were a median 2% above those of a method in VASP, whose static constant erred by about 25% against measured oxides. That one was 1.6 to 1.8 times too high for five of nine films with much La or Zr, and only 0.4 to 0.6 of the four highest measured constants, those of Nb₂O₅, SrTa₂O₆, LaLuO₃ and a bismuth borate.", "electronic_dielectric_constant": 3.09, "static_dielectric_constant": 8.68, "mean_born_charges_e": {"B": 2.07, "Ca": 2.43, "N": -2.2, "O": -1.87, "Si": 3.08}}, "run_times": ["r²SCAN+rVV10 relaxation, perturbation theory with a field and Allen–Feldman sums in our DFT code (103 atoms): 428 s on 16 vCPUs (AMD EPYC)."]}